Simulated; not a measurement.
{"formula": "Ba2MgZrS5", "space_group": "Cmc2_1", "property": "refractive index and optical absorption", "method": {"name": "r²SCAN+rVV10 by independent particles, moved to HSE06's gap, without excitons, local fields, phonons or spin–orbit coupling", "program": "dft", "known_error": "In our tests on 54 crystals with direct gaps over 1.2 eV, it missed the refractive index measured below the gap by 3% on average, while Abbe numbers were about a quarter too high, and absorption near the edge was often only half the measured."}, "notes": ["The onsets share the error of HSE06's gap. In our tests on 150 semiconductors to which it gave 1 to 4 eV, HSE06 missed the measured gap by 0.3 eV on average, and was up to about 1 eV too narrow in ionic ones.", "The remaining notes are on the crystal's structure and ground state.", "The gap in r²SCAN+rVV10 is typically 20 to 30% too narrow, by our tests."], "caution": "Some of these results are doubtful; see the notes after them.", "values": {"refractive_index_at_long_wavelengths": 2.39, "electronic_permittivity": 5.71, "refractive_index_at_589_nm": 2.58, "refractive_index_at_589_nm_by_polarisation": {"along a": 2.65, "along b": 2.65, "along c": 2.44}, "birefringence_at_long_wavelengths": 0.156, "birefringence_at_589_nm": 0.21, "abbe_number": null, "onset_of_direct_absorption_at_1_per_μm_eV": 2.43, "onset_above_band_gap_eV": 0.46, "onset_of_direct_absorption_at_10_per_μm_eV": 3.28, "direct_absorption_at_589_nm_per_μm": 0.022, "efficiency_of_an_ideal_solar_cell_0.5_μm_thick_by_direct_absorption_percent": 11.8}, "structure": {"cell": {"a": 4.024, "b": 17.643, "c": 12.822}, "sites": [["Ba", "4a", 0, 0.1071, 0], ["Ba", "4a", 0, 0.1303, 0.378], ["Mg", "4a", 0, 0.4456, 0.2342], ["Zr", "4a", 0, 0.212, 0.6677], ["S", "4a", 0, 0.0644, 0.6317], ["S", "4a", 0, 0.283, 0.0366], ["S", "4a", 0, 0.3073, 0.3023], ["S", "4a", 0, 0.3515, 0.684], ["S", "4a", 0, 0.498, 0.9012]], "relaxed_in": "r²SCAN+rVV10", "starting_structure": "a calculated one from the Alexandria database"}, "ground_state": {"method": "r²SCAN+rVV10", "program": "dft", "energy_above_hull_meV_per_atom": 39, "magnetic_order": "none"}, "notes_on_the_results": {"notes": ["Every transition is moved up by 0.57 eV, which makes the least direct gap 2.04 eV, as in HSE06. The band gap in HSE06 is 1.97 eV, and without phonons nothing is absorbed between the two.", "The transition across r²SCAN+rVV10's least direct gap, at Γ, is forbidden or nearly so: its Kane energy 2|p|²/m is under 0.01 eV. The first transition at that point whose mean Kane energy is 1 eV or more lies 1.21 eV higher.", "Direct absorption that is under 1 per μm, but can still matter in a thick piece, begins at the least direct gap of 2.04 eV.", "Some polarisation reaches 1 per μm at 2.35 eV, and at 2.49 eV all of them do, a spread of 0.15 eV. By axis, it is first reached at 2.36 eV along a, 2.35 eV along b and 2.49 eV along c.", "Up to 9 eV, the mean ε₂, smoothed, has peaks of 5.9 at 3.7 eV and 7.8 at 7.6 eV.", "Light of 589 nm lies above the direct gap, so the index there is the real part of a complex one, which we haven't tested and which can change fast with the wavelength. The mean index rises by 0.1729 from 656 to 486 nm, for an Abbe number of 9.2, which doesn't count, since the crystal absorbs at or near those wavelengths.", "Sunlight (AM1.5G) offers 15.2 mA/cm² above the band gap of 1.97 eV, of which a film 500 nm thick on a mirror, with no reflection at its front, absorbs 7.7 by direct transitions. With only the radiative loss of a perfect absorber with that gap, a film's efficiency would be 11.8%."]}, "run_times": {"this_property": ["HSE06 single point with band energies (18 atoms, 60 k-points, bands at 2 k-points): 68 s on 32 vCPUs (AMD EPYC).", "r²SCAN+rVV10 single point with independent-particle optics, 2 runs (18 atoms, 81 k-points): 29 s (1 k-point for the optics, 58 empty bands) and 4.0 min (113 empty bands) on 16 vCPUs (AMD EPYC).", "Together these used 1.8 vCPU-hours."]}}